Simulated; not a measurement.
{"formula": "Y6Ga2S", "space_group": "P2_1/c", "property": "relaxed structure and formation energy", "method": {"name": "r²SCAN", "program": "dft", "known_error": "On alloys and other crystals with few anions or none in our tests, it missed measured formation enthalpies by 0.05 eV per atom and volumes by 1.5% on average. Its competing phases and elements may have used any of our builds. Put on one zero, their energies agreed within 0.13 meV per atom in nine of ten, but about one magnetic run in fifty ended in another state."}, "notes": ["A learned potential took the relaxation's first steps, and DFT finished it. No distortion of lower symmetry was looked for, except any that an order of spins or orbitals brings, so the crystal may be unstable against one.", "The hull is built from a list of measured and predicted phases of these elements, in the same method. Most of those were relaxed by a learned potential and then loosely by DFT, which in a few left the potential's cell as it was.", "In our tests the cohesive energies of 22 transition metals missed by 0.4 eV per atom on average, and a compound carries its elements' errors in proportion.", "The states at the Fermi level are averaged over about 0.1 eV.", "A label such as Y1 counts that element's sites, in the structure's order.", "The formation energy is relative to hcp Y (ferromagnetic in r²SCAN, unlike the real metal; the moments lower that metal by about 40 meV per Y atom), α-Ga and orthorhombic S₈.", "Our list of phases has no other structure of this formula, so none was compared.", "r²SCAN can give a metal moments that are too large, or that the real one lacks, and can choose the wrong order."], "caution": "Some of these results are doubtful; see the notes after them.", "values": {"formation_energy_eV_per_atom": -0.857, "energy_above_hull_meV_per_atom": 18, "cohesive_energy_eV_per_atom": 4.56, "band_gap_eV": 0.0, "states_at_fermi_level_per_eV_per_atom": 0.44, "unenhanced_sommerfeld_coefficient_mJ_per_K2_per_mol_of_atoms": 1.03, "density_g_per_cm3": 4.8, "volume_Å3_per_atom": 27.09, "magnetic_order": "ferromagnetic", "kind_of_order_is_decided_in_this_method": false, "net_moment_μB_per_formula_unit": 2.93, "dimensions_of_bonding": 3, "is_polar": false, "nearest_neighbours_Å": {"Y–S": 2.7, "Y–Ga": 2.96}, "neighbours": {"Y1": "1 S at 2.78 Å, 3 Ga (1 at 2.99, 1 at 3.04 and 1 at 3.47 Å) and 6 Y at 3.61 to 3.73 Å", "Y2": "1 S at 2.71 Å, 3 Ga (1 at 2.98, 1 at 3.01 and 1 at 3.35 Å) and 8 Y at 3.62 to 3.88 Å", "Y3": "1 S at 2.70 Å, 2 Ga at 2.96 and 2.99 Å and 9 Y at 3.62 to 3.89 Å", "Ga": "8 Y at 2.96 to 3.47 Å", "S": "6 Y (2 at 2.70, 2 at 2.71 and 2 at 2.78 Å) [SY₆ octahedron, angles 83 to 97°]"}, "lowest_mixture_of_other_formulas": [{"formula": "Y3Ga2", "space_group": "I4/mcm", "share_of_atoms": 0.463, "formation_energy_eV_per_atom": -0.653, "structure_is_from": "the Materials Project"}, {"formula": "Y4GaS3", "space_group": "I4/mmm", "share_of_atoms": 0.296, "formation_energy_eV_per_atom": -1.93, "structure_is_from": "Alexandria"}, {"formula": "Y", "share_of_atoms": 0.241}], "energy_above_that_mixture_meV_per_atom": 18}, "structure": {"cell": {"a": 6.463, "b": 7.726, "c": 11.81, "beta": 124.21}, "sites": [["Y", "4e", 0.0932, 0.1754, 0.4367], ["Y", "4e", 0.2766, 0.6847, 0.4349], ["Y", "4e", 0.3986, 0.039, 0.2613], ["Ga", "4e", 0.1966, 0.1155, 0.756], ["S", "2a", 0, 0, 0]], "relaxed_in": "r²SCAN", "before_relaxation": {"source": "a calculated one from the Alexandria database", "space_group": "P2_1/c", "cell": {"a": 6.398, "b": 7.854, "c": 11.565, "beta": 123.18}, "sites": [["Y", "4e", 0.0879, 0.1797, 0.4361], ["Y", "4e", 0.2848, 0.6793, 0.4352], ["Y", "4e", 0.3935, 0.0367, 0.2623], ["Ga", "4e", 0.1875, 0.1201, 0.7482], ["S", "2a", 0, 0, 0]]}}, "notes_on_the_results": {"notes": ["The relaxed crystal is itself among the listed phases, one from Alexandria.", "The magnetic order is undecided, since the lowest states are too close to rank with confidence.", "In its magnetic order, a distortion strains the crystal by up to 0.3% and shifts atoms by up to 0.06 Å, which is averaged out in the structure that is given. Before that averaging, 3/4 of Y3 has 1 S at 2.71 Å and 1/4 has 1 S at 2.69 Å."]}, "run_times": {"relaxation_and_ground_state": ["The learned potential PET-MAD, first guess at the structure, which DFT may not use (18 atoms): 14 s on 4 vCPUs (AMD EPYC).", "r²SCAN single point (18 atoms, 24 k-points, spin-polarised): 55 s on 4 vCPUs (AMD EPYC).", "r²SCAN single point, 67 runs: from 7 s (18 atoms, 72 k-points, light settings) to 2.7 min (18 atoms, 72 k-points, spin-polarised, light settings) on 16 vCPUs, summing to 55 min.", "r²SCAN relaxation, 9 runs (18 atoms, spin-polarised): from 74 s (72 k-points, 5 steps) to 3.6 min (180 k-points, 2 steps) on 16 vCPUs (AMD EPYC), summing to 22 min.", "r²SCAN single point with band energies (18 atoms, 180 k-points, bands at 259 k-points, spin-polarised): 3.7 min on 16 vCPUs (AMD EPYC).", "Together these used 22 vCPU-hours."]}}